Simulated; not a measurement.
{"material": "amorphous SiO₂/largely crystalline HfO₂ with an oxide layer of 75% Mg and 25% Zr", "family": "dipole layers between amorphous silica and largely crystalline hafnia", "design": {"dopant": "Zr", "codopant": "Mg", "share": 75}, "added_cations_1e14_per_cm2": {"Mg": 5.44, "Zr": 1.81}, "method": "Learned potentials made this structure. NEP89 quenched the two films, and PET-MAD relaxed them, and then, with every mass set to 25 u, melted the middle of the stack at 5000 K, held it at 3200 K for 4.5 ps, cooled it to 1400 K in 9 ps and then to 100 K, and relaxed it. r²SCAN at 500 eV (PAW, Γ point, dipole correction) then relaxed it for up to 12 steps, towards 0.12 eV/Å. Atoms tagged 0 stayed where the potentials put them, and those tagged 2 moved as one body. The undoped stacks' and crystalline oxides' values were calculated beforehand in the DFT code, with the same PAW files. A threshold shift is the vacuum step of a blank, which is the same stack with a layer of HfO₂, less this stack's.", "check_against_measurements": "This method missed its check: for six elements, differences between mean shifts were 0.32 V off, where 0.25 was allowed and predicting no change gives 0.44. That supports a large change's direction, and not its size. The other quantities are unchecked. No measured shift was compared for Zr.", "limits": "There is no silicon channel, gate metal or fixed charge, and the layer was put at the interface by hand. The potentials have no explicit long-range electrostatics. PET-MAD's energies favour large dipoles more than r²SCAN's do, so it probably exaggerates differences between layers. The slab's free faces can set its gap. The melt's height is fixed by an assumed volume for each oxide, which the added thickness mostly repeats.", "note": "This is one small glass. Its step scatters from glass to glass by 0.6 to 1.2 V, depending on the layer, so only the mean of many is a prediction. A state's shares are as the DFT code divides it among the atoms, and another division would give other shares.", "zero_of_the_shifts": "The blank only adds HfO₂ to HfO₂, which should shift nothing, yet its vacuum step lies 0.26 ± 0.05 V from that of the stack with no layer, for an unknown cause. So the zero of these shifts is unsure by about that much, and those from the blank were mostly more negative than the measured ones. This layer's mean shift is negative from the blank and positive from the stack with no layer, so the calculation doesn't show which way it moves a threshold.", "threshold_shift_of_all_cells_V": {"mean": -0.155, "standard_error": 0.074, "cells": 128, "mean_from_the_stack_with_no_layer": 0.11}, "r2SCAN": {"vacuum_step_hafnia_less_silica_eV": -1.116, "slab_gap_eV": 4.205, "highest_filled_state_shares": {"O": 0.95, "Si": 0.0, "Hf": 0.04, "Zr": 0.0, "Mg": 0.01}, "lowest_empty_state_shares": {"O": 0.59, "Si": 0.38, "Hf": 0.01, "Zr": 0.0, "Mg": 0.02}, "threshold_shift_V": -0.887, "largest_force_left_eV_per_angstrom": 0.075, "dopants": {"Mg": {"effective_coordination_number": 4.59, "oxygen_bond_angstrom": 2.041, "share_of_its_oxygens_on_Si": 0.24, "share_of_its_oxygens_on_Hf": 0.79}, "Zr": {"effective_coordination_number": 4.75, "oxygen_bond_angstrom": 2.033, "share_of_its_oxygens_on_Si": 0.4, "share_of_its_oxygens_on_Hf": 0.6}}, "Si_O_Si_bridges": 41, "oxygens_on_one_Si": 12, "O_O_bonds": 0}, "structure_from_the_learned_potentials": {"cell_angstrom": [10.5, 10.5, 29.0], "elements": "O O Si O Si Si Si O O O O Si O O O O O O O Si O Si O Si O Si Si O O Si O Si O O O O O Si O O Si O Si Si O O Si O O O O Si Si O O O Si O Si O O O O O O O O Si O Si Si O Hf O O Hf O Hf O O Hf O Hf O O O O O Hf Hf O O Hf O O O O Hf O O Hf O O O O O O O Hf Hf O O O O Hf O Hf O Hf Hf O O Hf Hf Hf O O Hf O O Hf O Hf O O O O Hf O Hf O O O O O Zr O O Mg O O O Mg O Mg Mg Zr Mg O O Mg O", "tags": "011100011011011010010101011011011011110001000101111110110001100010011101221111111222212112211211212112111122122121222221122211212222211122112121111111111111111111", "positions_angstrom": [[1.367, 3.552, 9.215], [9.629, 4.424, 10.289], [4.984, 4.589, 10.207], [3.343, 4.19, 13.128], [2.68, 0.043, 7.42], [1.785, 3.06, 7.718], [7.221, 2.867, 6.103], [2.809, 1.742, 12.208], [9.051, 9.304, 11.231], [1.906, 1.447, 7.652], [6.462, 9.631, 11.522], [2.741, 8.601, 12.229], [5.672, 4.278, 8.807], [6.407, 10.028, 14.166], [6.061, 7.538, 13.22], [3.459, 10.0, 8.766], [9.683, 9.703, 15.281], [0.466, 3.497, 6.793], [2.461, 7.602, 8.745], [1.68, 4.428, 13.215], [6.526, 1.433, 5.702], [2.596, 6.831, 14.592], [8.234, 2.994, 7.456], [7.763, 10.121, 10.659], [9.153, 5.465, 6.726], [6.244, 9.05, 12.971], [8.881, 1.926, 12.04], [6.089, 9.77, 6.936], [8.01, 1.192, 10.868], [2.494, 0.81, 13.531], [8.081, 5.749, 9.044], [10.424, 8.526, 10.854], [1.355, 4.495, 11.632], [5.876, 3.805, 6.316], [10.331, 2.303, 11.354], [10.057, 6.986, 10.594], [4.951, 5.883, 11.009], [0.459, 3.625, 10.592], [10.291, 7.312, 8.039], [7.688, 7.738, 7.514], [4.943, 3.433, 7.627], [9.037, 0.834, 13.23], [8.811, 6.591, 7.846], [9.366, 3.856, 6.573], [3.839, 0.305, 6.272], [3.667, 8.515, 10.91], [5.399, 0.698, 6.668], [4.181, 3.316, 10.709], [8.048, 5.988, 11.86], [6.613, 2.71, 15.119], [3.211, 7.288, 13.106], [8.866, 5.822, 10.543], [6.589, 3.294, 13.626], [5.242, 8.067, 8.726], [5.384, 2.494, 12.825], [3.814, 6.132, 15.37], [3.756, 8.474, 9.297], [8.5, 3.417, 5.184], [6.584, 8.789, 8.104], [3.116, 1.597, 14.75], [1.457, 5.776, 14.116], [1.533, 9.385, 7.123], [3.312, 3.668, 7.416], [7.314, 9.8, 9.152], [3.213, 9.866, 13.135], [0.505, 9.265, 9.516], [5.182, 1.82, 7.859], [10.01, 0.597, 14.492], [7.971, 3.082, 12.736], [3.933, 2.891, 12.288], [1.046, 8.33, 8.302], [1.143, 8.598, 11.949], [8.442, 9.638, 22.282], [4.944, 0.573, 23.809], [6.254, 4.854, 13.674], [9.982, 3.259, 19.592], [1.846, 9.479, 20.132], [4.57, 6.563, 17.236], [3.242, 5.5, 18.41], [6.659, 0.189, 19.075], [8.514, 6.367, 16.875], [10.189, 5.505, 22.0], [1.437, 4.386, 22.286], [3.192, 0.25, 21.997], [3.19, 5.497, 21.991], [10.226, 9.501, 18.293], [10.192, 0.255, 21.989], [8.916, 1.646, 19.435], [2.768, 1.866, 16.767], [6.691, 6.973, 23.382], [1.439, 0.572, 23.81], [6.542, 5.661, 17.295], [6.709, 1.942, 19.95], [1.437, 3.014, 23.76], [4.26, 3.125, 17.441], [8.364, 6.586, 19.224], [4.936, 3.015, 23.764], [6.032, 1.965, 16.82], [3.189, 2.971, 21.804], [7.653, 8.5, 17.774], [6.744, 5.215, 19.266], [8.438, 5.825, 23.816], [1.152, 6.898, 19.713], [4.734, 1.857, 19.941], [1.411, 4.075, 19.994], [2.361, 1.808, 18.795], [10.19, 8.228, 21.803], [6.69, 8.226, 21.799], [6.574, 8.697, 19.562], [10.191, 6.975, 23.388], [4.941, 5.824, 23.805], [5.477, 6.969, 19.217], [10.192, 2.979, 21.802], [7.98, 7.495, 15.308], [3.191, 6.97, 23.379], [3.191, 8.223, 21.795], [10.192, 1.722, 23.384], [6.692, 0.254, 21.992], [6.692, 1.72, 23.387], [3.45, 3.474, 19.333], [8.325, 4.182, 20.237], [8.442, 0.572, 23.81], [1.44, 9.637, 22.281], [3.191, 1.72, 23.388], [9.913, 7.925, 19.505], [5.114, 4.437, 20.195], [8.44, 8.267, 23.755], [2.922, 7.844, 19.756], [4.94, 8.265, 23.753], [8.443, 3.014, 23.758], [4.94, 4.382, 22.285], [6.692, 5.501, 21.994], [8.441, 4.389, 22.287], [1.915, 10.45, 16.672], [8.457, 9.245, 20.237], [3.229, 8.102, 17.825], [1.443, 8.265, 23.754], [4.942, 9.636, 22.281], [4.691, 9.372, 20.17], [7.03, 9.181, 15.96], [1.443, 5.824, 23.811], [0.961, 0.426, 13.785], [6.686, 2.975, 21.806], [10.394, 7.089, 17.357], [6.773, 3.157, 18.376], [0.58, 9.008, 16.553], [9.901, 1.75, 15.622], [7.467, 0.526, 16.671], [3.317, 0.435, 19.856], [1.601, 3.59, 16.691], [4.548, 0.642, 16.799], [2.04, 8.121, 15.334], [4.858, 6.009, 12.995], [8.962, 5.107, 15.378], [1.218, 5.409, 18.292], [8.562, 0.061, 18.346], [10.349, 3.656, 15.771], [3.647, 9.441, 16.419], [5.285, 8.325, 16.326], [9.881, 4.35, 17.885], [7.737, 6.159, 13.76], [0.743, 3.379, 13.943]]}, "structure_after_r2SCAN": {"cell_angstrom": [10.5, 10.5, 29.0], "elements": "O O Si O Si Si Si O O O O Si O O O O O O O Si O Si O Si O Si Si O O Si O Si O O O O O Si O O Si O Si Si O O Si O O O O Si Si O O O Si O Si O O O O O O O O Si O Si Si O Hf O O Hf O Hf O O Hf O Hf O O O O O Hf Hf O O Hf O O O O Hf O O Hf O O O O O O O Hf Hf O O O O Hf O Hf O Hf Hf O O Hf Hf Hf O O Hf O O Hf O Hf O O O O Hf O Hf O O O O O Zr O O Mg O O O Mg O Mg Mg Zr Mg O O Mg O", "tags": "011100011011011010010101011011011011110001000101111110110001100010011101221111111222212112211211212112111122122121222221122211212222211122112121111111111111111111", "positions_angstrom": [[1.367, 3.552, 9.215], [9.65, 4.373, 10.278], [5.053, 4.448, 10.263], [3.437, 3.936, 13.096], [2.68, 0.043, 7.42], [1.785, 3.06, 7.718], [7.221, 2.867, 6.103], [3.004, 1.459, 12.18], [9.071, 9.196, 11.232], [1.906, 1.447, 7.652], [6.489, 9.467, 11.52], [2.799, 8.388, 12.235], [5.672, 4.278, 8.807], [6.653, 9.847, 14.153], [6.092, 7.39, 13.276], [3.459, 10.0, 8.766], [9.858, 9.476, 15.237], [0.466, 3.497, 6.793], [2.461, 7.602, 8.745], [1.79, 4.173, 13.226], [6.526, 1.433, 5.702], [2.756, 6.544, 14.577], [8.234, 2.994, 7.456], [7.779, 10.022, 10.678], [9.153, 5.465, 6.726], [6.322, 8.882, 12.977], [9.004, 1.795, 12.06], [6.089, 9.77, 6.936], [8.05, 1.078, 10.944], [2.685, 0.573, 13.535], [8.081, 5.749, 9.044], [10.468, 8.463, 10.849], [1.37, 4.391, 11.678], [5.876, 3.805, 6.316], [10.395, 2.206, 11.292], [10.112, 6.924, 10.557], [5.105, 5.669, 11.165], [0.476, 3.573, 10.594], [10.291, 7.312, 8.039], [7.688, 7.738, 7.514], [4.943, 3.433, 7.627], [9.236, 0.719, 13.247], [8.811, 6.591, 7.846], [9.366, 3.856, 6.573], [3.839, 0.305, 6.272], [3.704, 8.402, 10.9], [5.399, 0.698, 6.668], [4.242, 3.145, 10.671], [8.117, 5.934, 11.862], [6.794, 2.392, 15.062], [3.217, 7.015, 13.042], [8.904, 5.78, 10.526], [6.744, 3.105, 13.632], [5.242, 8.067, 8.726], [5.557, 2.378, 12.743], [4.059, 5.871, 15.245], [3.756, 8.474, 9.297], [8.5, 3.417, 5.184], [6.584, 8.789, 8.104], [3.364, 1.369, 14.716], [1.596, 5.464, 14.223], [1.533, 9.385, 7.123], [3.312, 3.668, 7.416], [7.314, 9.8, 9.152], [3.348, 9.594, 13.183], [0.505, 9.265, 9.516], [5.182, 1.82, 7.859], [10.194, 0.403, 14.502], [8.137, 2.977, 12.755], [4.064, 2.667, 12.251], [1.046, 8.33, 8.302], [1.202, 8.486, 11.934], [8.81, 9.169, 22.236], [5.312, 0.105, 23.763], [6.437, 4.662, 13.8], [10.326, 2.835, 19.562], [2.194, 8.977, 20.091], [4.906, 6.202, 17.166], [3.6, 5.161, 18.416], [7.004, -0.264, 19.088], [8.769, 6.138, 16.85], [10.557, 5.037, 21.954], [1.805, 3.918, 22.24], [3.56, -0.219, 21.951], [3.558, 5.028, 21.945], [10.556, 9.188, 18.274], [10.56, -0.214, 21.943], [9.234, 1.249, 19.4], [3.04, 1.531, 16.746], [7.06, 6.504, 23.336], [1.808, 0.103, 23.764], [6.853, 5.289, 17.238], [7.037, 1.503, 19.909], [1.805, 2.545, 23.714], [4.55, 2.773, 17.423], [8.646, 6.252, 19.178], [5.305, 2.547, 23.718], [6.287, 1.629, 16.772], [3.557, 2.503, 21.758], [7.972, 8.146, 17.676], [7.088, 4.791, 19.21], [8.807, 5.357, 23.77], [1.491, 6.441, 19.637], [5.067, 1.412, 19.879], [1.775, 3.636, 19.961], [2.694, 1.384, 18.771], [10.558, 7.76, 21.757], [7.059, 7.758, 21.753], [6.945, 8.244, 19.53], [10.559, 6.507, 23.342], [5.309, 5.355, 23.759], [5.801, 6.541, 19.16], [10.56, 2.51, 21.756], [8.267, 7.222, 15.234], [3.56, 6.502, 23.332], [3.559, 7.754, 21.749], [10.56, 1.253, 23.338], [7.061, -0.214, 21.946], [7.06, 1.251, 23.341], [3.791, 3.042, 19.337], [8.684, 3.786, 20.189], [8.81, 0.104, 23.764], [1.809, 9.168, 22.235], [3.559, 1.252, 23.342], [10.31, 7.552, 19.446], [5.479, 3.992, 20.153], [8.808, 7.799, 23.709], [3.306, 7.316, 19.714], [5.308, 7.796, 23.707], [8.811, 2.545, 23.711], [5.308, 3.914, 22.239], [7.06, 5.033, 21.948], [8.809, 3.92, 22.241], [2.174, 10.128, 16.604], [8.827, 8.815, 20.189], [3.607, 7.729, 17.814], [1.811, 7.797, 23.708], [5.31, 9.168, 22.235], [5.056, 8.908, 20.137], [7.306, 8.89, 15.888], [1.811, 5.356, 23.765], [1.148, 0.226, 13.808], [7.054, 2.506, 21.76], [10.652, 6.817, 17.317], [7.091, 2.744, 18.334], [0.784, 8.747, 16.494], [10.127, 1.497, 15.693], [7.717, 0.202, 16.67], [3.664, -0.051, 19.792], [1.912, 3.289, 16.699], [4.806, 0.292, 16.746], [2.267, 7.816, 15.375], [5.004, 5.787, 13.151], [9.238, 4.831, 15.384], [1.59, 4.948, 18.258], [8.856, -0.324, 18.312], [10.614, 3.398, 15.813], [3.913, 9.076, 16.408], [5.592, 7.975, 16.276], [10.216, 3.989, 17.899], [7.985, 5.874, 13.775], [0.91, 3.066, 13.93]]}, "run_times": ["melt and quench of 2 cells with the learned potential PET-MAD, 64 runs (162 atoms): 2,016 to 4,498 s each on 4 vCPUs (AMD EPYC, Intel Xeon).", "r²SCAN relaxation, 128 runs (162 atoms): 100 to 1,011 s each on 16 vCPUs (AMD EPYC, Intel Xeon).", "HSE06 single point, 4 runs (162 atoms): 415 to 846 s each on 16 vCPUs (AMD EPYC, Intel Xeon)."]}